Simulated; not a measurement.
{"formula": "Rb3CrF7", "space_group": "P4/mbm", "property": "electronic permittivity and Born charges", "method": {"name": "HSE06 perturbation theory, with the ions held, on the structure from r²SCAN+U (U = 1 eV on Cr), in its magnetic order", "program": "dft", "known_error": "In our tests of HSE06 on 15 magnetic insulators, beside four in which it gave no value or didn't finish, the electronic permittivity was typically 6% from the measured one, and no crystal's mean error was much over 10%, except in two compounds of Eu, whose values were 20 and 51% too high."}, "notes": ["The indices and the reflectance, at normal incidence, hold well below the gap and above the vibrations, and the polarisability is by Clausius and Mossotti's relation. A single permittivity is a mean over directions, and the single index and the reflectance follow from the mean electronic permittivity. The principal indices are listed lowest first, and the birefringence is their spread.", "Tensors have x along a and y in the plane of a and b, and a Born tensor is that of the atom at its site's listed position, with a row for each direction of the field. An element's sites are numbered in the structure's order.", "The structure's stability wasn't tested in HSE06.", "The remaining notes are on the crystal's structure and ground state.", "In our tests on five chlorides and bromides, the gap in r²SCAN with a U was up to 1.5 eV too narrow. We have tested no fluoride, whose gap may be several eV too narrow.", "r²SCAN+U can choose the wrong magnetic order, or give one to a crystal that really has none."], "caution": "Some of these results are doubtful; see the notes after them.", "values": {"electronic_permittivity": 2.19, "refractive_index": 1.48, "principal_refractive_indices": [1.471, 1.471, 1.495], "birefringence": 0.024, "reflectance_below_the_gap": 0.037, "electronic_polarisability_Å3_per_formula_unit": 12.8, "electronic_permittivity_tensor": [[2.17, 0, 0], [0, 2.17, 0], [0, 0, 2.24]], "born_charges_e": [{"site": "Rb1", "mean": 1.23, "tensor": [[1.25, 0.01, 0], [-0.01, 1.25, 0], [0, 0, 1.19]]}, {"site": "Rb2", "mean": 1.28, "tensor": [[1.22, 0.09, 0], [0.09, 1.22, 0], [0, 0, 1.38]]}, {"site": "Cr", "mean": 3.91, "tensor": [[3.75, -0.19, 0], [-0.19, 3.75, 0], [0, 0, 4.24]]}, {"site": "F1", "mean": -1.21, "tensor": [[-1.2, 0.04, 0], [-0.04, -1.2, 0], [0, 0, -1.24]]}, {"site": "F2", "mean": -1.05, "tensor": [[-1.21, -0.53, 0], [-0.53, -1.21, 0], [0, 0, -0.72]]}, {"site": "F3", "mean": -1.1, "tensor": [[-0.96, -0.34, 0.44], [-0.34, -0.96, 0.44], [0.45, 0.45, -1.38]]}]}, "structure": {"cell": {"a": 8.054, "c": 5.835}, "sites": [["Rb", "2a", 0, 0, 0], ["Rb", "4h", 0.1909, 0.6909, 0.5], ["Cr", "2d", 0, 0.5, 0], ["F", "2b", 0, 0, 0.5], ["F", "4g", 0.1632, 0.6632, 0], ["F", "8k", 0.3891, 0.8891, 0.2222]], "relaxed_in": "r²SCAN+U (U = 1 eV on Cr)", "starting_structure": "a measured one from the Crystallography Open Database"}, "ground_state": {"method": "r²SCAN+U", "program": "dft", "energy_above_hull_meV_per_atom": 2, "magnetic_order": "antiferromagnetic", "kind_of_order_is_decided_in_this_method": false}, "notes_on_the_results": {"notes": ["Where the gap without exact exchange is narrow or closed, as it is here, HSE06's electronic permittivity can be far off.", "The remaining notes are on the crystal's structure and ground state.", "The magnetic order is undecided, since the lowest states are too close to rank with confidence."]}, "run_times": {"this_property": ["HSE06 single point (22 atoms, 24 k-points, spin-polarised): 2.6 min on 16 vCPUs (Intel Xeon).", "HSE06 DFPT permittivity and Born charges with their ground state (22 atoms, 24 k-points, further k-points of its own for the field's response, spin-polarised): 6.2 min on 32 vCPUs (AMD EPYC).", "Together these used 4.0 vCPU-hours."]}}